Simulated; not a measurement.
{"formula": "Fr3AuSi4", "space_group": "Pmmn", "property": "Mössbauer parameters", "of": {"nucleus": "197Au"}, "method": {"name": "r²SCAN", "program": "dft", "known_error": "Those of linear gold(I) were 11 to 38% too small, and those of square-planar gold(III) up to 1.9 mm/s off, most of all where the measured one is near zero."}, "notes": ["Spin–orbit coupling is left out, which can move the gradients at and beside Au. In our tests it moved some heavy elements' by next to nothing, and Bi's in Bi₂Se₃ by over half.", "The line was fitted to shifts from −1.47 to +2.45 mm/s, so one outside that range may be further off.", "The remaining notes are on the crystal's structure and ground state.", "Nearly all the compounds of Fr from which the hull is built are copies of like elements' compounds, so a missing competing phase is likelier than usual.", "In an intermetallic compound, boride, carbide or silicide of a transition metal, the gap in r²SCAN can be too wide as well as too narrow."], "values": {"sites": {"Au": {"isomer_shift_mm_per_s": null, "quadrupole_splitting_mm_per_s": -5.26, "Vzz_1e21_V_per_m2": -49.6, "asymmetry": 0.09, "Vzz_axis": "along c"}}}, "structure": {"origin_choice": 2, "cell": {"a": 7.43, "b": 13.386, "c": 5.971}, "sites": [["Fr", "2a", 0.25, 0.25, 0.0749], ["Fr", "4e", 0.25, 0.0191, 0.6476], ["Au", "2b", 0.25, 0.75, 0.7932], ["Si", "4e", 0.25, 0.6546, 0.1593], ["Si", "4f", 0.5793, 0.25, 0.5755]], "relaxed_in": "r²SCAN", "starting_structure": "a guess, made by putting other elements into another crystal's structure, with its cell estimated from like compounds, by learned potentials and a fit to DFT's volumes"}, "ground_state": {"method": "r²SCAN", "program": "dft", "energy_above_hull_meV_per_atom": 0, "magnetic_order": "none"}, "notes_on_the_results": {"notes": ["The parameters are for atoms at rest. Velocities are for the γ ray of 77.3 keV. The splitting has the sign of eQVzz, for the ground level's tabulated quadrupole moment Q of +547 mb (Stone, IAEA, INDC(NDS)-0833, 2021).", "At Au the isomer shift comes out as +4.23 mm/s.", "By Löwdin's projections in the DFT code, Au's d orbitals hold 9.66 electrons, and dxy + dx²−y² − (dxz + dyz)/2 − dz² is +0.15, with z along the axis of Vzz. These counts move charge from anions to cations, so they compare only between sites with like neighbours, and to about 0.03 electron. A positive imbalance makes Vzz more positive, but uneven p orbitals, which aren't counted, often outweigh it.", "The isomer shift is against a source in Pt, from the density at the nucleus by a straight line that is fitted to the measured shifts of 12 sites. It misses those by nearly a fifth of their range, so the shift isn't given as a value."]}, "run_times": {"this_property": ["r²SCAN single point with electric field gradients (16 atoms, 105 k-points): 44 s on 4 vCPUs (Intel Xeon).", "r²SCAN single point (16 atoms, 105 k-points): 49 s on 16 vCPUs (Intel Xeon).", "Together these used 16 vCPU-minutes."]}}